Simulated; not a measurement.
{"material": "Hf on CdSe(0001)", "family": "semiconductors under one contact", "design": {"semiconductor": "CdSe", "face": "(0001)", "contact": "Hf"}, "name": "Hf on CdSe(0001)", "semiconductor": "CdSe", "semiconductor_face": "(0001)", "contact": "Hf", "contact_structure": "hcp", "contact_space_group": "P6_3/mmc", "spin": "none, so any magnetic order is left out", "terminating_element": null, "segregated_element": null, "method": "Periodic cells of alternating semiconductor and contact, each with two interfaces and its own orientation of the contact, which takes the strain. The learned potential PET-MAD chose each cell's endings and arrangement. Our DFT code then relaxed all but the semiconductor's middle in r²SCAN (PAW, 480 eV). A barrier joins r²SCAN's Fermi level to the bulk's HSE06 band edges through the electrostatic potential in that middle, with spin–orbit coupling in the valence edge. It is the named face's, and the interface energy is the mean of that face's and the opposite one's. The interface energy is against the bulk semiconductor and the strained contact, whose strain energy is the learned potential's, at the chemical potentials given, which are in the middle of any range that is left free, and against the pure element for any added atoms. That with no reservoir has each cell at the potentials that favour it least, of those that the two crystals allow. A relaxation has settled once its forces are under 0.12 eV/Å and the next step promises under 0.03 eV, or once they are under 0.35 eV/Å and two steps have gained under 0.03 eV.", "check_against_measurements": {"summary": "The calculated electron barriers were compared with 84 published values, for cleanly laid metals and a few silicides on 16 semiconductors, and their difference between two semiconductors under one contact was 0.42 eV off (root mean square), or 0.38 eV without two partly finished cases. Diamond, SiC, GaN and ZnO were then set aside, as their barriers had been 0.6 to 1.2 eV off in separate checks of changing the contact, and on the other eleven it was 0.30 eV off, against 0.58 eV for predicting none, with barriers that were 0.16 eV too low on average, and nearly 0.4 eV on ZnS, ZnTe and CdTe. The difference between two contacts on one III–V crystal was worse than predicting none, and so was that between two nitrides or other such compounds on Si or Ge. On Ge, counting a later comparison, six of the seven contacts that were calculated under 0.35 eV measure 0.49 to 0.60. The ordered alloys, InAs, GaSb, AlSb, AlP, BP, BAs, BeTe, CdSe, the polar faces of CdS, compound contacts on any of these but Si and Ge, hole barriers, interface energies and the effect of changing the face are unchecked.", "properties": {"electron barrier": {"bar": "missed, with an error in a change of 0.42 eV, against a bar of 0.40 and 1.50 for predicting no change, once two partly finished cases are counted", "least_change_taken_as_resolved": "0.45 eV"}}, "failed": {"a barrier's change between two contacts on one III–V crystal": "an error in a change of 0.22 eV, against a bar of 0.40 and 0.17 for predicting no change", "a barrier's change between two nitrides or other such compounds on Si or Ge": "an error in a change of 0.36 eV, against a bar of 0.40 and 0.26 for predicting no change"}}, "notes": ["on this polar face the barrier is rough, as the potential's slope in the semiconductor's middle is followed in a straight line to the face", "every interface is clean and at 0 K; the search lets the outer 3 to 4 Å of each crystal mix, which for a reactive metal can take up most or all of the contact, as that may be only 11 Å thick", "the search is short and can miss the lowest arrangement, and the barriers have no image lowering or band bending", "the k-mesh is shifted to leave out the zone's centre, so states at a band's very edge aren't sampled; a negative barrier means that the Fermi level lies in the band, and its size is rough", "VASP supplied the band edges' small steps from the k-mesh to the true extrema, and the spin–orbit shift", "the search could add or remove outer atoms, so the element that meets the contact needn't be the one that usually ends this face"], "caution": "Some of these results are doubtful; see the notes after them.", "electron_barrier_eV": -0.23, "hole_barrier_eV": 1.65, "hse06_band_gap_eV": 1.41, "interface_energy_J_per_m2": -0.76, "interface_energy_with_no_reservoir_J_per_m2": -0.14, "values_are": "means over the cells", "cells_without_a_result": 0, "barrier_standard_error_eV": 0.08, "barrier_standard_error_is": "from the 0.14 eV by which such a contact's cells usually scatter", "chemical_potentials_against_the_elements_eV": {"Cd": -0.76, "Se": -0.76, "Hf": 0.0}, "cells": [{"contact_face": "(0001)", "contact_strains_percent": [2.7, 2.7], "area_angstrom2": 65.4, "formula": "Cd27Hf48Se35", "electron_barrier_eV": -0.29, "hole_barrier_eV": 1.71, "interface_energy_J_per_m2": -0.9, "rough_electron_barrier_at_the_opposite_face_eV": 0.04, "depth_of_the_deepest_atom_whose_bonding_differs_from_the_bulks_angstrom": 3.4, "k_mesh": [4, 4, 1], "largest_force_eV_per_angstrom": 0.113, "relaxation_settled": true, "thickest_mixed_layer_angstrom": 1.0, "contact_atoms": 48, "contact_atoms_over_3.6_angstrom_from_the_semiconductors": 32, "structure_from_the_learned_potential": {"lattice_angstrom": [[8.692, 0.0, 0.0], [-4.346, 7.528, 0.0], [-0.589, -1.826, 43.372]], "species": ["Hf", "Hf", "Hf", "Hf", "Hf", "Hf", "Hf", "Hf", "Hf", "Hf", "Hf", "Hf", "Hf", "Hf", "Se", "Se", "Se", "Se", "Se", "Cd", "Cd", "Cd", "Se", "Se", "Se", "Se", "Cd", "Cd", "Cd", "Cd", "Se", "Se", "Se", "Se", "Cd", "Cd", "Cd", "Cd", "Se", "Se", "Se", "Se", "Cd", "Cd", "Cd", "Cd", "Se", "Se", "Se", "Se", "Cd", "Cd", "Cd", "Cd", "Se", "Se", "Se", "Se", "Cd", "Cd", "Cd", "Cd", "Se", "Se", "Se", "Se", "Cd", "Cd", "Cd", "Cd", "Se", "Se", "Se", "Se", "Se", "Hf", "Hf", "Hf", "Hf", "Hf", "Hf", "Se", "Hf", "Hf", "Hf", "Hf", "Hf", "Hf", "Hf", "Hf", "Hf", "Hf", "Hf", "Hf", "Hf", "Hf", "Hf", "Hf", "Hf", "Hf", "Hf", "Hf", "Hf", "Hf", "Hf", "Hf", "Hf", "Hf", "Hf", "Hf"], "cartesian_positions_angstrom": [[-0.534, 4.697, -17.058], [5.031, 3.574, -17.056], [2.575, 5.768, -17.035], [1.914, 2.487, -17.012], [7.529, 1.454, -17.009], [-3.035, 6.814, -17.008], [4.413, 0.364, -17.0], [3.149, 3.952, -14.644], [-2.434, 4.96, -14.639], [0.048, 2.985, -14.591], [5.667, 1.794, -14.582], [0.751, 6.076, -14.576], [2.562, 0.681, -14.537], [3.828, 7.194, -14.538], [4.408, 5.34, -12.762], [-1.124, 6.214, -12.742], [0.613, 1.28, -12.731], [6.282, 0.015, -12.73], [3.825, 2.199, -12.724], [1.608, 4.34, -12.079], [6.663, 3.283, -12.09], [2.416, 0.537, -10.853], [2.087, 3.77, -9.487], [6.556, 3.626, -9.452], [0.13, -0.07, -9.336], [4.316, -0.001, -9.14], [2.266, 6.219, -8.423], [4.337, 2.558, -8.415], [-2.164, 6.066, -8.333], [0.004, 2.403, -8.395], [2.173, 6.273, -5.757], [4.346, 2.509, -5.757], [-2.173, 6.273, -5.757], [0.0, 2.509, -5.757], [0.0, 0.0, -4.877], [6.519, 3.764, -4.877], [0.0, 7.528, -4.877], [2.173, 3.764, -4.877], [0.0, 0.0, -2.212], [6.519, 3.764, -2.212], [0.0, 7.528, -2.212], [2.173, 3.764, -2.212], [2.173, 6.273, -1.332], [4.346, 2.509, -1.332], [-2.173, 6.273, -1.332], [0.0, 2.509, -1.332], [2.173, 6.273, 1.332], [4.346, 2.509, 1.332], [-2.173, 6.273, 1.332], [0.0, 2.509, 1.332], [0.0, 0.0, 2.212], [6.519, 3.764, 2.212], [0.0, 7.528, 2.212], [2.173, 3.764, 2.212], [0.0, 0.0, 4.877], [6.519, 3.764, 4.877], [0.0, 7.528, 4.877], [2.173, 3.764, 4.877], [2.173, 6.273, 5.757], [4.346, 2.509, 5.757], [-2.173, 6.273, 5.757], [0.0, 2.509, 5.757], [2.098, 6.292, 8.416], [4.441, 2.615, 8.476], [-2.06, 6.302, 8.417], [-0.052, 2.412, 8.443], [2.139, 3.734, 9.004], [0.02, -0.131, 9.183], [4.378, 0.146, 9.394], [-2.064, 3.858, 9.43], [1.778, 3.84, 11.698], [4.422, 6.554, 11.799], [6.228, 0.786, 11.835], [3.084, 0.288, 11.93], [-1.9, 4.062, 12.083], [2.777, 5.496, 13.48], [2.286, 2.105, 13.595], [-2.496, 6.222, 13.654], [0.018, 4.221, 13.725], [8.044, 1.024, 13.686], [0.568, 7.501, 13.856], [4.342, 3.551, 14.375], [1.355, 0.64, 16.112], [1.963, 3.924, 16.161], [2.551, 7.163, 16.166], [-0.625, 6.007, 16.19], [-1.125, 2.811, 16.271], [4.415, 1.717, 16.326], [5.086, 5.092, 16.383], [2.546, 2.136, 18.725], [5.696, 3.194, 18.722], [3.177, 5.346, 18.737], [0.72, 7.483, 18.79], [0.098, 4.27, 18.754], [-2.36, 6.473, 18.792], [-0.512, 1.019, 18.746], [1.968, 3.919, 21.274], [5.068, 4.994, 21.291], [2.589, 7.144, 21.273], [4.438, 1.767, 21.281], [-0.515, 6.061, 21.287], [1.341, 0.703, 21.272], [-1.141, 2.834, 21.279], [2.579, 2.124, 23.783], [5.689, 3.204, 23.774], [3.215, 5.358, 23.788], [0.729, 7.497, 23.788], [0.111, 4.281, 23.783], [-2.377, 6.425, 23.794], [-0.519, 1.047, 23.785]]}, "structure_relaxed_in_r2scan": {"lattice_angstrom": [[8.692, 0.0, 0.0], [-4.346, 7.528, 0.0], [-0.612, -1.799, 43.249]], "species": ["Hf", "Hf", "Hf", "Hf", "Hf", "Hf", "Hf", "Hf", "Hf", "Hf", "Hf", "Hf", "Hf", "Hf", "Se", "Se", "Se", "Se", "Se", "Cd", "Cd", "Cd", "Se", "Se", "Se", "Se", "Cd", "Cd", "Cd", "Cd", "Se", "Se", "Se", "Se", "Cd", "Cd", "Cd", "Cd", "Se", "Se", "Se", "Se", "Cd", "Cd", "Cd", "Cd", "Se", "Se", "Se", "Se", "Cd", "Cd", "Cd", "Cd", "Se", "Se", "Se", "Se", "Cd", "Cd", "Cd", "Cd", "Se", "Se", "Se", "Se", "Cd", "Cd", "Cd", "Cd", "Se", "Se", "Se", "Se", "Se", "Hf", "Hf", "Hf", "Hf", "Hf", "Hf", "Se", "Hf", "Hf", "Hf", "Hf", "Hf", "Hf", "Hf", "Hf", "Hf", "Hf", "Hf", "Hf", "Hf", "Hf", "Hf", "Hf", "Hf", "Hf", "Hf", "Hf", "Hf", "Hf", "Hf", "Hf", "Hf", "Hf", "Hf", "Hf"], "cartesian_positions_angstrom": [[-0.524, 4.688, -17.039], [5.05, 3.58, -17.045], [2.578, 5.772, -17.038], [1.923, 2.474, -17.006], [7.535, 1.446, -17.006], [-3.022, 6.822, -17.01], [4.408, 0.364, -17.0], [3.15, 3.952, -14.663], [-2.422, 4.958, -14.647], [0.066, 2.97, -14.616], [5.684, 1.798, -14.608], [0.758, 6.073, -14.597], [2.566, 0.687, -14.544], [3.828, 7.194, -14.566], [4.416, 5.357, -12.766], [-1.093, 6.171, -12.727], [0.588, 1.284, -12.725], [6.29, 0.006, -12.732], [3.847, 2.222, -12.73], [1.622, 4.343, -12.086], [6.673, 3.268, -12.096], [2.461, 0.521, -10.96], [2.091, 3.786, -9.458], [6.557, 3.621, -9.43], [0.141, -0.067, -9.341], [4.293, 0.003, -9.125], [2.261, 6.266, -8.466], [4.313, 2.564, -8.442], [-2.177, 6.068, -8.357], [0.016, 2.397, -8.412], [2.173, 6.273, -5.757], [4.346, 2.509, -5.757], [-2.173, 6.273, -5.757], [0.0, 2.509, -5.757], [0.0, 0.0, -4.877], [6.519, 3.764, -4.877], [0.0, 7.528, -4.877], [2.173, 3.764, -4.877], [0.0, 0.0, -2.212], [6.519, 3.764, -2.212], [0.0, 7.528, -2.212], [2.173, 3.764, -2.212], [2.173, 6.273, -1.332], [4.346, 2.509, -1.332], [-2.173, 6.273, -1.332], [0.0, 2.509, -1.332], [2.173, 6.273, 1.332], [4.346, 2.509, 1.332], [-2.173, 6.273, 1.332], [0.0, 2.509, 1.332], [0.0, 0.0, 2.212], [6.519, 3.764, 2.212], [0.0, 7.528, 2.212], [2.173, 3.764, 2.212], [0.0, 0.0, 4.877], [6.519, 3.764, 4.877], [0.0, 7.528, 4.877], [2.173, 3.764, 4.877], [2.173, 6.273, 5.757], [4.346, 2.509, 5.757], [-2.173, 6.273, 5.757], [0.0, 2.509, 5.757], [2.12, 6.245, 8.397], [4.469, 2.579, 8.462], [-2.03, 6.235, 8.416], [-0.039, 2.381, 8.436], [2.167, 3.685, 9.054], [0.047, -0.166, 9.172], [4.392, 0.102, 9.401], [-2.044, 3.802, 9.517], [1.758, 3.825, 11.72], [4.556, 6.401, 11.737], [6.287, 0.451, 11.774], [3.107, 0.406, 11.927], [-1.896, 3.88, 12.188], [2.778, 5.53, 13.473], [2.316, 2.148, 13.668], [-2.462, 6.275, 13.663], [0.051, 4.329, 13.772], [8.051, 1.0, 13.623], [0.556, 7.496, 13.876], [4.343, 3.603, 14.452], [1.307, 0.715, 16.13], [1.954, 3.999, 16.187], [2.574, 7.206, 16.182], [-0.643, 6.056, 16.238], [-1.138, 2.857, 16.245], [4.409, 1.746, 16.335], [5.086, 5.159, 16.408], [2.528, 2.171, 18.724], [5.696, 3.211, 18.702], [3.144, 5.378, 18.73], [0.696, 7.498, 18.763], [0.04, 4.29, 18.747], [-2.386, 6.543, 18.781], [-0.536, 1.079, 18.721], [1.929, 3.942, 21.228], [5.039, 5.014, 21.241], [2.563, 7.176, 21.232], [4.394, 1.79, 21.236], [-0.536, 6.088, 21.24], [1.303, 0.745, 21.24], [-1.18, 2.856, 21.247], [2.563, 2.149, 23.697], [5.669, 3.23, 23.678], [3.198, 5.379, 23.687], [0.713, 7.523, 23.695], [0.089, 4.31, 23.693], [-2.395, 6.453, 23.686], [-0.534, 1.071, 23.699]]}}, {"contact_face": "(0001)", "contact_strains_percent": [-0.3, -0.3], "area_angstrom2": 114.5, "formula": "Cd48Hf91Se59", "electron_barrier_eV": -0.24, "hole_barrier_eV": 1.65, "interface_energy_J_per_m2": -0.72, "rough_electron_barrier_at_the_opposite_face_eV": -0.1, "k_mesh": [4, 4, 1], "largest_force_eV_per_angstrom": 0.071, "relaxation_settled": true, "thickest_mixed_layer_angstrom": 0.0, "contact_atoms": 91, "contact_atoms_over_3.6_angstrom_from_the_semiconductors": 65, "structure_from_the_learned_potential": {"lattice_angstrom": [[-2.173, 11.292, 0.0], [-8.692, -7.528, 0.0], [2.219, 3.528, 43.456]], "species": ["Hf", "Hf", "Hf", "Hf", "Hf", "Hf", "Hf", "Hf", "Hf", "Hf", "Hf", "Hf", "Hf", "Hf", "Hf", "Hf", "Hf", "Hf", "Hf", "Hf", "Hf", "Hf", "Hf", "Hf", "Hf", "Hf", "Se", "Se", "Se", "Se", "Se", "Se", "Se", "Se", "Cd", "Cd", "Cd", "Cd", "Cd", "Cd", "Se", "Se", "Se", "Se", "Se", "Se", "Se", "Cd", "Cd", "Cd", "Cd", "Cd", "Cd", "Cd", "Se", "Se", "Se", "Se", "Se", "Se", "Se", "Cd", "Cd", "Cd", "Cd", "Cd", "Cd", "Cd", "Se", "Se", "Se", "Se", "Se", "Se", "Se", "Cd", "Cd", "Cd", "Cd", "Cd", "Cd", "Cd", "Se", "Se", "Se", "Se", "Se", "Se", "Se", "Cd", "Cd", "Cd", "Cd", "Cd", "Cd", "Cd", "Se", "Se", "Se", "Se", "Se", "Se", "Se", "Cd", "Cd", "Cd", "Cd", "Cd", "Cd", "Cd", "Se", "Se", "Se", "Se", "Se", "Se", "Se", "Cd", "Cd", "Cd", "Cd", "Cd", "Cd", "Cd", "Se", "Se", "Se", "Se", "Se", "Se", "Se", "Se", "Se", "Hf", "Hf", "Hf", "Hf", "Hf", "Hf", "Hf", "Hf", "Hf", "Hf", "Hf", "Hf", "Hf", "Hf", "Hf", "Hf", "Hf", "Hf", "Hf", "Hf", "Hf", "Hf", "Hf", "Hf", "Hf", "Hf", "Hf", "Hf", "Hf", "Hf", "Hf", "Hf", "Hf", "Hf", "Hf", "Hf", "Hf", "Hf", "Hf", "Hf", "Hf", "Hf", "Hf", "Hf", "Hf", "Hf", "Hf", "Hf", "Hf", "Hf", "Hf", "Hf", "Hf", "Hf", "Hf", "Hf", "Hf", "Hf", "Hf", "Hf", "Hf", "Hf", "Hf", "Hf", "Hf"], "cartesian_positions_angstrom": [[-1.727, 4.517, -17.064], [-7.259, -3.376, -17.067], [-8.541, -0.467, -17.059], [-5.403, -0.732, -17.055], [-9.075, -5.982, -17.038], [-9.87, 2.39, -17.036], [-3.51, 1.88, -17.013], [-6.27, 7.676, -16.984], [-3.069, 7.375, -16.99], [-8.062, 5.022, -16.987], [-6.692, 2.177, -16.979], [-4.924, 4.791, -16.94], [-2.21, -1.044, -16.944], [-9.006, -4.132, -14.624], [-3.351, 3.765, -14.583], [-9.788, 4.191, -14.591], [-1.488, 6.383, -14.58], [-5.835, -4.421, -14.577], [-5.139, 1.072, -14.579], [-7.038, -1.619, -14.59], [-8.321, 1.282, -14.562], [-3.984, -1.757, -14.513], [-4.755, 6.713, -14.498], [-2.767, 9.21, -14.487], [-2.036, 0.815, -14.437], [-6.588, 3.974, -14.42], [-3.167, 5.673, -12.688], [-7.623, -5.29, -12.698], [-8.754, -2.345, -12.674], [-6.648, 0.12, -12.659], [-6.509, 5.947, -12.643], [-4.93, 2.9, -12.633], [-8.382, 3.04, -12.621], [-4.55, 8.78, -12.593], [-1.892, 2.805, -11.985], [-0.483, -0.142, -11.951], [-9.655, 0.377, -11.966], [-5.929, -2.875, -11.969], [-3.687, 0.206, -11.936], [-4.823, 5.102, -10.612], [-2.219, 3.702, -9.452], [-6.532, -3.609, -9.443], [-8.839, 0.06, -9.432], [-4.347, -0.048, -9.386], [-2.248, 11.297, -9.352], [-4.376, 7.434, -9.274], [-6.512, 3.809, -9.081], [-8.686, -4.976, -8.44], [-2.187, 6.263, -8.376], [-6.621, -1.163, -8.424], [-8.784, 2.505, -8.416], [-2.212, -1.296, -8.391], [-4.343, 2.414, -8.372], [-6.662, 6.419, -8.324], [-8.692, -5.018, -5.757], [-2.173, 6.273, -5.757], [-6.519, -1.255, -5.757], [-8.692, 2.509, -5.757], [-2.173, -1.255, -5.757], [-4.346, 2.509, -5.757], [-6.519, 6.273, -5.757], [-6.519, -3.764, -4.877], [-8.692, 0.0, -4.877], [-4.346, 0.0, -4.877], [-6.519, 3.764, -4.877], [0.0, 0.0, -4.877], [-2.173, 3.764, -4.877], [-4.346, 7.528, -4.877], [-6.519, -3.764, -2.212], [-8.692, 0.0, -2.212], [-4.346, 0.0, -2.212], [-6.519, 3.764, -2.212], [0.0, 0.0, -2.212], [-2.173, 3.764, -2.212], [-4.346, 7.528, -2.212], [-8.692, -5.018, -1.332], [-2.173, 6.273, -1.332], [-6.519, -1.255, -1.332], [-8.692, 2.509, -1.332], [-2.173, -1.255, -1.332], [-4.346, 2.509, -1.332], [-6.519, 6.273, -1.332], [-8.692, -5.018, 1.332], [-2.173, 6.273, 1.332], [-6.519, -1.255, 1.332], [-8.692, 2.509, 1.332], [-2.173, -1.255, 1.332], [-4.346, 2.509, 1.332], [-6.519, 6.273, 1.332], [-6.519, -3.764, 2.212], [-8.692, 0.0, 2.212], [-4.346, 0.0, 2.212], [-6.519, 3.764, 2.212], [0.0, 0.0, 2.212], [-2.173, 3.764, 2.212], [-4.346, 7.528, 2.212], [-6.519, -3.764, 4.877], [-8.692, 0.0, 4.877], [-4.346, 0.0, 4.877], [-6.519, 3.764, 4.877], [0.0, 0.0, 4.877], [-2.173, 3.764, 4.877], [-4.346, 7.528, 4.877], [-8.692, -5.018, 5.757], [-2.173, 6.273, 5.757], [-6.519, -1.255, 5.757], [-8.692, 2.509, 5.757], [-2.173, -1.255, 5.757], [-4.346, 2.509, 5.757], [-6.519, 6.273, 5.757], [-8.694, -5.023, 8.384], [-2.252, 6.301, 8.447], [-6.469, -1.233, 8.442], [-8.699, 2.449, 8.444], [-2.169, -1.337, 8.448], [-4.398, 2.54, 8.445], [-6.456, 6.321, 8.449], [-6.498, -3.763, 9.166], [-2.185, 11.262, 9.165], [-2.191, 3.779, 9.164], [-4.266, 0.006, 9.261], [-6.572, 3.835, 9.265], [-8.731, -0.082, 9.255], [-4.348, 7.527, 9.667], [-3.936, -2.468, 11.713], [-2.351, 8.39, 11.702], [-4.608, 5.353, 11.708], [-6.812, -4.277, 11.822], [-8.067, -0.838, 11.867], [-1.604, 3.773, 11.822], [-0.32, 0.5, 11.818], [-7.583, 3.634, 11.87], [-3.949, 0.953, 11.877], [-4.348, 7.522, 13.255], [-8.444, -3.125, 13.596], [-9.362, 5.096, 13.596], [-1.786, 1.779, 13.593], [-6.518, -0.524, 13.865], [-3.479, -0.876, 13.798], [-5.256, -3.528, 13.796], [-6.211, 4.94, 13.787], [-9.878, -0.318, 13.786], [-2.597, 10.068, 13.788], [-3.032, 4.733, 13.797], [-4.992, 2.136, 13.879], [-8.048, 2.138, 13.879], [-8.7, -5.026, 16.02], [-6.843, -2.433, 16.194], [-3.634, -2.715, 16.217], [-7.764, 5.959, 16.218], [-9.55, 3.354, 16.202], [-2.713, 8.244, 16.202], [-4.551, 5.733, 16.212], [-1.302, 5.348, 16.217], [-1.813, -0.043, 16.217], [-3.178, 2.81, 16.201], [-4.971, 0.214, 16.304], [-8.19, 0.413, 16.299], [-6.406, 3.108, 16.311], [-7.212, -6.095, 18.768], [-8.514, -3.21, 18.766], [-1.665, 1.747, 18.767], [-3.493, -0.876, 18.806], [-5.341, -3.476, 18.792], [-9.871, -0.312, 18.803], [-3.021, 4.629, 18.793], [-4.842, 2.025, 18.825], [-6.685, -0.598, 18.82], [-2.508, 10.11, 18.797], [-4.346, 7.518, 18.758], [-6.197, 4.93, 18.805], [-8.037, 2.309, 18.825], [-7.696, 5.969, 21.323], [-6.858, -2.432, 21.319], [-8.692, -5.029, 21.309], [-1.836, -0.103, 21.33], [-3.676, -2.72, 21.33], [-8.196, 0.476, 21.336], [-1.33, 5.391, 21.325], [-3.168, 2.787, 21.321], [-5.017, 0.172, 21.334], [-9.534, 3.372, 21.332], [-2.678, 8.291, 21.337], [-4.508, 5.687, 21.329], [-6.348, 3.08, 21.335], [-7.19, -6.086, 23.874], [-8.53, -3.21, 23.878], [-1.658, 1.721, 23.869], [-3.504, -0.892, 23.861], [-5.343, -3.486, 23.86], [-9.877, -0.296, 23.868], [-3.004, 4.624, 23.858], [-4.841, 2.002, 23.848], [-6.703, -0.6, 23.853], [-2.507, 10.121, 23.883], [-4.342, 7.519, 23.874], [-6.161, 4.916, 23.858], [-8.024, 2.325, 23.858]]}, "structure_relaxed_in_r2scan": {"lattice_angstrom": [[-2.173, 11.292, 0.0], [-8.692, -7.528, 0.0], [2.219, 3.528, 43.446]], "species": ["Hf", "Hf", "Hf", "Hf", "Hf", "Hf", "Hf", "Hf", "Hf", "Hf", "Hf", "Hf", "Hf", "Hf", "Hf", "Hf", "Hf", "Hf", "Hf", "Hf", "Hf", "Hf", "Hf", "Hf", "Hf", "Hf", "Se", "Se", "Se", "Se", "Se", "Se", "Se", "Se", "Cd", "Cd", "Cd", "Cd", "Cd", "Cd", "Se", "Se", "Se", "Se", "Se", "Se", "Se", "Cd", "Cd", "Cd", "Cd", "Cd", "Cd", "Cd", "Se", "Se", "Se", "Se", "Se", "Se", "Se", "Cd", "Cd", "Cd", "Cd", "Cd", "Cd", "Cd", "Se", "Se", "Se", "Se", "Se", "Se", "Se", "Cd", "Cd", "Cd", "Cd", "Cd", "Cd", "Cd", "Se", "Se", "Se", "Se", "Se", "Se", "Se", "Cd", "Cd", "Cd", "Cd", "Cd", "Cd", "Cd", "Se", "Se", "Se", "Se", "Se", "Se", "Se", "Cd", "Cd", "Cd", "Cd", "Cd", "Cd", "Cd", "Se", "Se", "Se", "Se", "Se", "Se", "Se", "Cd", "Cd", "Cd", "Cd", "Cd", "Cd", "Cd", "Se", "Se", "Se", "Se", "Se", "Se", "Se", "Se", "Se", "Hf", "Hf", "Hf", "Hf", "Hf", "Hf", "Hf", "Hf", "Hf", "Hf", "Hf", "Hf", "Hf", "Hf", "Hf", "Hf", "Hf", "Hf", "Hf", "Hf", "Hf", "Hf", "Hf", "Hf", "Hf", "Hf", "Hf", "Hf", "Hf", "Hf", "Hf", "Hf", "Hf", "Hf", "Hf", "Hf", "Hf", "Hf", "Hf", "Hf", "Hf", "Hf", "Hf", "Hf", "Hf", "Hf", "Hf", "Hf", "Hf", "Hf", "Hf", "Hf", "Hf", "Hf", "Hf", "Hf", "Hf", "Hf", "Hf", "Hf", "Hf", "Hf", "Hf", "Hf", "Hf"], "cartesian_positions_angstrom": [[-1.724, 4.506, -17.069], [-7.249, -3.361, -17.073], [-8.549, -0.457, -17.063], [-5.395, -0.732, -17.063], [-9.075, -5.97, -17.058], [-9.894, 2.404, -17.044], [-3.522, 1.881, -17.034], [-6.251, 7.688, -17.015], [-3.062, 7.381, -17.023], [-8.058, 5.034, -17.013], [-6.714, 2.178, -17.008], [-4.917, 4.778, -16.996], [-2.213, -1.03, -16.973], [-8.988, -4.124, -14.651], [-3.351, 3.749, -14.611], [-9.792, 4.215, -14.625], [-1.509, 6.387, -14.609], [-5.801, -4.391, -14.606], [-5.154, 1.073, -14.613], [-7.021, -1.586, -14.618], [-8.372, 1.31, -14.585], [-3.951, -1.74, -14.563], [-4.747, 6.684, -14.544], [-2.818, 9.239, -14.55], [-2.039, 0.838, -14.546], [-6.583, 3.97, -14.485], [-3.166, 5.662, -12.695], [-7.598, -5.26, -12.709], [-8.737, -2.316, -12.689], [-6.674, 0.154, -12.664], [-6.5, 5.933, -12.679], [-4.916, 2.889, -12.646], [-8.379, 3.075, -12.633], [-4.557, 8.705, -12.62], [-1.868, 2.877, -12.018], [-0.476, -0.136, -12.009], [-9.707, 0.391, -11.99], [-5.873, -2.842, -11.995], [-3.718, 0.179, -11.999], [-4.877, 5.064, -10.694], [-2.21, 3.688, -9.429], [-6.538, -3.633, -9.434], [-8.834, 0.04, -9.423], [-4.34, -0.063, -9.394], [-2.259, 11.285, -9.362], [-4.381, 7.403, -9.271], [-6.503, 3.803, -9.04], [-8.674, -4.994, -8.46], [-2.189, 6.24, -8.399], [-6.621, -1.18, -8.451], [-8.783, 2.495, -8.455], [-2.211, -1.331, -8.418], [-4.333, 2.399, -8.392], [-6.664, 6.412, -8.34], [-8.692, -5.018, -5.757], [-2.173, 6.273, -5.757], [-6.519, -1.255, -5.757], [-8.692, 2.509, -5.757], [-2.173, -1.255, -5.757], [-4.346, 2.509, -5.757], [-6.519, 6.273, -5.757], [-6.519, -3.764, -4.877], [-8.692, 0.0, -4.877], [-4.346, 0.0, -4.877], [-6.519, 3.764, -4.877], [0.0, 0.0, -4.877], [-2.173, 3.764, -4.877], [-4.346, 7.528, -4.877], [-6.519, -3.764, -2.212], [-8.692, 0.0, -2.212], [-4.346, 0.0, -2.212], [-6.519, 3.764, -2.212], [0.0, 0.0, -2.212], [-2.173, 3.764, -2.212], [-4.346, 7.528, -2.212], [-8.692, -5.018, -1.332], [-2.173, 6.273, -1.332], [-6.519, -1.255, -1.332], [-8.692, 2.509, -1.332], [-2.173, -1.255, -1.332], [-4.346, 2.509, -1.332], [-6.519, 6.273, -1.332], [-8.692, -5.018, 1.332], [-2.173, 6.273, 1.332], [-6.519, -1.255, 1.332], [-8.692, 2.509, 1.332], [-2.173, -1.255, 1.332], [-4.346, 2.509, 1.332], [-6.519, 6.273, 1.332], [-6.519, -3.764, 2.212], [-8.692, 0.0, 2.212], [-4.346, 0.0, 2.212], [-6.519, 3.764, 2.212], [0.0, 0.0, 2.212], [-2.173, 3.764, 2.212], [-4.346, 7.528, 2.212], [-6.519, -3.764, 4.877], [-8.692, 0.0, 4.877], [-4.346, 0.0, 4.877], [-6.519, 3.764, 4.877], [0.0, 0.0, 4.877], [-2.173, 3.764, 4.877], [-4.346, 7.528, 4.877], [-8.692, -5.018, 5.757], [-2.173, 6.273, 5.757], [-6.519, -1.255, 5.757], [-8.692, 2.509, 5.757], [-2.173, -1.255, 5.757], [-4.346, 2.509, 5.757], [-6.519, 6.273, 5.757], [-8.691, -5.019, 8.369], [-2.242, 6.306, 8.43], [-6.474, -1.227, 8.43], [-8.691, 2.457, 8.429], [-2.166, -1.332, 8.429], [-4.392, 2.535, 8.429], [-6.457, 6.316, 8.428], [-6.495, -3.759, 9.178], [-2.18, 11.268, 9.177], [-2.188, 3.781, 9.176], [-4.27, -0.004, 9.276], [-6.553, 3.831, 9.278], [-8.733, -0.062, 9.278], [-4.348, 7.526, 9.658], [-3.859, -2.495, 11.771], [-2.408, 8.351, 11.778], [-4.611, 5.439, 11.776], [-6.798, -4.254, 11.81], [-8.104, -0.811, 11.861], [-1.606, 3.769, 11.807], [-0.28, 0.484, 11.811], [-7.521, 3.665, 11.856], [-3.919, 0.923, 11.856], [-4.344, 7.528, 13.655], [-8.456, -3.134, 13.617], [-9.34, 5.117, 13.612], [-1.753, 1.762, 13.611], [-6.559, -0.491, 13.873], [-3.499, -0.878, 13.817], [-5.266, -3.484, 13.787], [-6.184, 4.92, 13.826], [-9.875, -0.304, 13.821], [-2.551, 10.063, 13.792], [-3.044, 4.706, 13.78], [-4.99, 2.068, 13.875], [-8.005, 2.152, 13.863], [-8.685, -5.035, 16.059], [-6.859, -2.416, 16.193], [-3.636, -2.733, 16.234], [-7.756, 5.968, 16.201], [-9.51, 3.371, 16.193], [-2.711, 8.263, 16.239], [-4.508, 5.718, 16.238], [-1.304, 5.33, 16.203], [-1.81, -0.047, 16.206], [-3.178, 2.784, 16.186], [-4.984, 0.186, 16.306], [-8.185, 0.446, 16.299], [-6.38, 3.076, 16.301], [-7.208, -6.088, 18.771], [-8.519, -3.207, 18.769], [-1.672, 1.746, 18.77], [-3.488, -0.876, 18.808], [-5.362, -3.474, 18.793], [-9.878, -0.32, 18.812], [-3.02, 4.611, 18.795], [-4.842, 2.028, 18.822], [-6.689, -0.601, 18.823], [-2.499, 10.132, 18.796], [-4.351, 7.517, 18.813], [-6.205, 4.934, 18.808], [-8.042, 2.312, 18.828], [-7.695, 5.974, 21.31], [-6.862, -2.433, 21.313], [-8.696, -5.029, 21.301], [-1.837, -0.107, 21.314], [-3.689, -2.714, 21.316], [-8.199, 0.469, 21.324], [-1.343, 5.391, 21.311], [-3.169, 2.787, 21.317], [-5.014, 0.178, 21.322], [-9.535, 3.375, 21.317], [-2.672, 8.298, 21.316], [-4.514, 5.677, 21.317], [-6.356, 3.082, 21.321], [-7.194, -6.083, 23.822], [-8.535, -3.2, 23.82], [-1.669, 1.726, 23.82], [-3.508, -0.881, 23.82], [-5.348, -3.481, 23.818], [-9.877, -0.293, 23.824], [-3.015, 4.63, 23.819], [-4.852, 2.013, 23.811], [-6.7, -0.591, 23.814], [-2.511, 10.124, 23.833], [-4.348, 7.522, 23.823], [-6.18, 4.919, 23.817], [-8.032, 2.322, 23.82]]}}, {"contact_face": "(0001)", "contact_strains_percent": [-0.3, -0.3], "area_angstrom2": 114.5, "formula": "Cd48Hf79Se58", "electron_barrier_eV": -0.18, "hole_barrier_eV": 1.59, "interface_energy_J_per_m2": -0.67, "rough_electron_barrier_at_the_opposite_face_eV": -0.37, "depth_of_the_deepest_atom_whose_bonding_differs_from_the_bulks_angstrom": 4.5, "k_mesh": [4, 4, 1], "largest_force_eV_per_angstrom": 0.07, "relaxation_settled": true, "thickest_mixed_layer_angstrom": 0.7, "contact_atoms": 79, "contact_atoms_over_3.6_angstrom_from_the_semiconductors": 52, "structure_from_the_learned_potential": {"lattice_angstrom": [[-2.173, 11.292, 0.0], [-8.692, -7.528, 0.0], [0.111, 0.251, 41.033]], "species": ["Hf", "Hf", "Hf", "Hf", "Hf", "Hf", "Hf", "Hf", "Hf", "Hf", "Hf", "Hf", "Hf", "Hf", "Hf", "Hf", "Hf", "Hf", "Hf", "Hf", "Hf", "Hf", "Hf", "Hf", "Hf", "Hf", "Se", "Se", "Se", "Se", "Se", "Se", "Se", "Cd", "Hf", "Cd", "Cd", "Cd", "Cd", "Cd", "Se", "Se", "Se", "Se", "Se", "Se", "Se", "Cd", "Cd", "Cd", "Cd", "Cd", "Cd", "Cd", "Se", "Se", "Se", "Se", "Se", "Se", "Se", "Cd", "Cd", "Cd", "Cd", "Cd", "Cd", "Cd", "Se", "Se", "Se", "Se", "Se", "Se", "Se", "Cd", "Cd", "Cd", "Cd", "Cd", "Cd", "Cd", "Se", "Se", "Se", "Se", "Se", "Se", "Se", "Cd", "Cd", "Cd", "Cd", "Cd", "Cd", "Cd", "Se", "Se", "Se", "Se", "Se", "Se", "Se", "Cd", "Cd", "Cd", "Cd", "Cd", "Cd", "Cd", "Se", "Se", "Se", "Se", "Se", "Se", "Se", "Cd", "Cd", "Cd", "Cd", "Cd", "Cd", "Cd", "Se", "Se", "Se", "Se", "Se", "Se", "Se", "Se", "Se", "Hf", "Hf", "Hf", "Hf", "Hf", "Hf", "Hf", "Hf", "Hf", "Hf", "Hf", "Hf", "Hf", "Hf", "Hf", "Hf", "Hf", "Hf", "Hf", "Hf", "Hf", "Hf", "Hf", "Hf", "Hf", "Hf", "Hf", "Hf", "Hf", "Hf", "Hf", "Hf", "Hf", "Hf", "Hf", "Hf", "Hf", "Hf", "Hf", "Hf", "Hf", "Hf", "Hf", "Hf", "Hf", "Hf", "Hf", "Hf", "Hf", "Hf", "Hf", "Hf"], "cartesian_positions_angstrom": [[-3.64, -1.267, -17.117], [-8.935, 2.267, -17.16], [-3.106, 8.376, -17.109], [-9.152, -0.966, -17.101], [-6.253, 0.503, -17.097], [-0.766, 0.282, -17.088], [-6.649, -5.844, -17.083], [-5.944, 6.903, -17.046], [-3.488, 2.022, -17.03], [-6.156, 3.708, -17.008], [-3.28, 5.166, -16.993], [-6.517, -2.664, -16.986], [-0.645, 3.416, -16.988], [-2.688, 0.282, -14.75], [-8.135, 0.582, -14.754], [-2.023, 9.921, -14.716], [-5.566, -4.353, -14.603], [-2.292, 6.841, -14.597], [-5.392, -1.119, -14.596], [-4.866, 8.426, -14.575], [-5.159, 5.243, -14.557], [-5.356, 2.004, -14.542], [-8.076, 3.853, -14.57], [-2.474, 3.514, -14.455], [-8.406, -5.68, -14.504], [-8.378, -2.566, -14.475], [-1.694, 1.463, -12.665], [-4.497, -2.758, -12.636], [-7.199, -1.074, -12.634], [-4.381, 3.503, -12.605], [-7.447, 2.097, -12.595], [-2.952, 8.944, -12.454], [-1.672, 5.417, -12.464], [-4.442, 0.319, -12.083], [-9.315, 0.281, -11.951], [-9.963, 3.98, -12.016], [-6.965, -4.235, -12.006], [-4.475, 6.649, -11.949], [-6.865, 4.943, -11.952], [-0.837, 3.373, -10.993], [-4.352, 0.026, -9.451], [-10.796, 3.734, -9.454], [-8.732, 0.037, -9.36], [-4.356, 7.456, -9.384], [-6.573, 3.859, -9.421], [-6.479, -3.76, -9.349], [-2.13, 3.686, -8.831], [-8.469, -5.176, -8.297], [-2.207, 6.292, -8.377], [-6.49, -1.249, -8.423], [-8.659, 2.583, -8.381], [-2.172, -1.266, -8.462], [-4.487, 2.494, -8.43], [-6.499, 6.28, -8.359], [-8.692, -5.018, -5.757], [-2.173, 6.273, -5.757], [-6.519, -1.255, -5.757], [-8.692, 2.509, -5.757], [-2.173, -1.255, -5.757], [-4.346, 2.509, -5.757], [-6.519, 6.273, -5.757], [-6.519, -3.764, -4.877], [-8.692, 0.0, -4.877], [-4.346, 0.0, -4.877], [-6.519, 3.764, -4.877], [0.0, 0.0, -4.877], [-2.173, 3.764, -4.877], [-4.346, 7.528, -4.877], [-6.519, -3.764, -2.212], [-8.692, 0.0, -2.212], [-4.346, 0.0, -2.212], [-6.519, 3.764, -2.212], [0.0, 0.0, -2.212], [-2.173, 3.764, -2.212], [-4.346, 7.528, -2.212], [-8.692, -5.018, -1.332], [-2.173, 6.273, -1.332], [-6.519, -1.255, -1.332], [-8.692, 2.509, -1.332], [-2.173, -1.255, -1.332], [-4.346, 2.509, -1.332], [-6.519, 6.273, -1.332], [-8.692, -5.018, 1.332], [-2.173, 6.273, 1.332], [-6.519, -1.255, 1.332], [-8.692, 2.509, 1.332], [-2.173, -1.255, 1.332], [-4.346, 2.509, 1.332], [-6.519, 6.273, 1.332], [-6.519, -3.764, 2.212], [-8.692, 0.0, 2.212], [-4.346, 0.0, 2.212], [-6.519, 3.764, 2.212], [0.0, 0.0, 2.212], [-2.173, 3.764, 2.212], [-4.346, 7.528, 2.212], [-6.519, -3.764, 4.877], [-8.692, 0.0, 4.877], [-4.346, 0.0, 4.877], [-6.519, 3.764, 4.877], [0.0, 0.0, 4.877], [-2.173, 3.764, 4.877], [-4.346, 7.528, 4.877], [-8.692, -5.018, 5.757], [-2.173, 6.273, 5.757], [-6.519, -1.255, 5.757], [-8.692, 2.509, 5.757], [-2.173, -1.255, 5.757], [-4.346, 2.509, 5.757], [-6.519, 6.273, 5.757], [-8.73, -5.064, 8.441], [-2.152, 6.234, 8.441], [-6.532, -1.291, 8.44], [-8.669, 2.523, 8.422], [-2.221, -1.253, 8.436], [-4.332, 2.563, 8.45], [-6.511, 6.266, 8.447], [-4.394, 0.046, 9.193], [-4.314, 7.524, 9.195], [-6.543, -3.822, 9.201], [-8.695, 0.011, 9.25], [-10.879, 3.711, 9.274], [-2.148, 3.741, 9.504], [-6.51, 3.78, 9.383], [-7.766, 4.315, 11.818], [-2.274, 10.091, 11.801], [-7.858, 0.625, 11.813], [-4.402, 3.733, 11.876], [-1.353, 2.021, 11.857], [-4.496, 7.365, 11.924], [-1.374, 5.496, 11.87], [-4.395, 0.08, 11.933], [-6.85, -3.711, 11.927], [-8.865, 2.501, 13.495], [-3.295, 5.403, 13.675], [-3.319, 2.124, 13.679], [-9.156, -3.791, 13.683], [-6.556, -5.579, 13.831], [-6.034, 7.128, 13.942], [-6.167, 0.779, 13.824], [-3.021, 8.555, 13.815], [-0.596, 0.462, 13.829], [-6.094, 3.879, 13.868], [-9.071, -0.607, 13.838], [-6.277, -2.263, 13.943], [-3.426, -1.123, 13.953], [-2.353, 3.759, 16.127], [-5.033, 5.48, 16.28], [-1.99, 10.091, 16.253], [-8.02, 0.906, 16.255], [-7.92, 4.042, 16.272], [-2.496, 0.578, 16.271], [-5.135, 2.317, 16.286], [-2.203, 6.884, 16.269], [-8.408, -5.464, 16.276], [-5.583, -4.047, 16.368], [-8.209, -2.312, 16.27], [-4.836, 8.618, 16.366], [-5.32, -0.83, 16.368], [-0.524, 3.678, 18.85], [-0.674, 0.473, 18.854], [-2.997, 8.573, 18.86], [-3.189, 5.389, 18.85], [-3.335, 2.228, 18.851], [-3.507, -0.963, 18.889], [-5.862, 7.124, 18.903], [-6.035, 3.958, 18.87], [-6.183, 0.786, 18.867], [-6.37, -2.412, 18.903], [-6.546, -5.597, 18.875], [-8.865, 2.508, 18.82], [-9.024, -0.675, 18.855], [-8.199, -2.336, 21.405], [-8.372, -5.488, 21.391], [-2.009, 10.149, 21.358], [-2.18, 6.94, 21.382], [-2.341, 3.77, 21.397], [-2.522, 0.592, 21.38], [-2.665, -2.61, 21.383], [-5.008, 5.488, 21.407], [-5.191, 2.322, 21.394], [-5.367, -0.883, 21.395], [-5.512, -4.044, 21.409], [-7.851, 4.064, 21.378], [-8.029, 0.859, 21.356]]}, "structure_relaxed_in_r2scan": {"lattice_angstrom": [[-2.173, 11.292, 0.0], [-8.692, -7.528, 0.0], [0.105, 0.249, 41.011]], "species": ["Hf", "Hf", "Hf", "Hf", "Hf", "Hf", "Hf", "Hf", "Hf", "Hf", "Hf", "Hf", "Hf", "Hf", "Hf", "Hf", "Hf", "Hf", "Hf", "Hf", "Hf", "Hf", "Hf", "Hf", "Hf", "Hf", "Se", "Se", "Se", "Se", "Se", "Se", "Se", "Cd", "Hf", "Cd", "Cd", "Cd", "Cd", "Cd", "Se", "Se", "Se", "Se", "Se", "Se", "Se", "Cd", "Cd", "Cd", "Cd", "Cd", "Cd", "Cd", "Se", "Se", "Se", "Se", "Se", "Se", "Se", "Cd", "Cd", "Cd", "Cd", "Cd", "Cd", "Cd", "Se", "Se", "Se", "Se", "Se", "Se", "Se", "Cd", "Cd", "Cd", "Cd", "Cd", "Cd", "Cd", "Se", "Se", "Se", "Se", "Se", "Se", "Se", "Cd", "Cd", "Cd", "Cd", "Cd", "Cd", "Cd", "Se", "Se", "Se", "Se", "Se", "Se", "Se", "Cd", "Cd", "Cd", "Cd", "Cd", "Cd", "Cd", "Se", "Se", "Se", "Se", "Se", "Se", "Se", "Cd", "Cd", "Cd", "Cd", "Cd", "Cd", "Cd", "Se", "Se", "Se", "Se", "Se", "Se", "Se", "Se", "Se", "Hf", "Hf", "Hf", "Hf", "Hf", "Hf", "Hf", "Hf", "Hf", "Hf", "Hf", "Hf", "Hf", "Hf", "Hf", "Hf", "Hf", "Hf", "Hf", "Hf", "Hf", "Hf", "Hf", "Hf", "Hf", "Hf", "Hf", "Hf", "Hf", "Hf", "Hf", "Hf", "Hf", "Hf", "Hf", "Hf", "Hf", "Hf", "Hf", "Hf", "Hf", "Hf", "Hf", "Hf", "Hf", "Hf", "Hf", "Hf", "Hf", "Hf", "Hf", "Hf"], "cartesian_positions_angstrom": [[-3.612, -1.278, -17.107], [-8.948, 2.269, -17.177], [-3.11, 8.341, -17.142], [-9.142, -0.992, -17.121], [-6.223, 0.502, -17.118], [-0.755, 0.269, -17.059], [-6.651, -5.844, -17.088], [-5.954, 6.891, -17.078], [-3.492, 2.014, -17.053], [-6.18, 3.692, -17.026], [-3.288, 5.132, -17.028], [-6.533, -2.677, -16.99], [-0.636, 3.405, -16.995], [-2.682, 0.289, -14.724], [-8.122, 0.58, -14.812], [-2.022, 9.851, -14.745], [-5.568, -4.389, -14.64], [-2.294, 6.81, -14.667], [-5.39, -1.123, -14.638], [-4.87, 8.383, -14.64], [-5.152, 5.233, -14.616], [-5.352, 2.009, -14.583], [-8.095, 3.846, -14.63], [-2.479, 3.506, -14.501], [-8.407, -5.716, -14.56], [-8.376, -2.567, -14.51], [-1.718, 1.494, -12.655], [-4.489, -2.747, -12.658], [-7.211, -1.076, -12.664], [-4.395, 3.502, -12.619], [-7.507, 2.105, -12.603], [-2.973, 8.959, -12.452], [-1.748, 5.46, -12.452], [-4.482, 0.328, -12.096], [-9.332, 0.249, -11.976], [-9.991, 3.955, -12.051], [-6.932, -4.228, -12.02], [-4.515, 6.642, -11.985], [-6.891, 4.939, -11.997], [-0.793, 3.415, -11.059], [-4.357, 0.037, -9.44], [-10.809, 3.749, -9.445], [-8.737, 0.041, -9.364], [-4.359, 7.465, -9.38], [-6.578, 3.857, -9.43], [-6.464, -3.758, -9.327], [-2.141, 3.705, -8.878], [-8.501, -5.134, -8.327], [-2.21, 6.303, -8.395], [-6.495, -1.242, -8.452], [-8.666, 2.588, -8.402], [-2.171, -1.268, -8.498], [-4.479, 2.513, -8.46], [-6.489, 6.275, -8.37], [-8.692, -5.018, -5.757], [-2.173, 6.273, -5.757], [-6.519, -1.255, -5.757], [-8.692, 2.509, -5.757], [-2.173, -1.255, -5.757], [-4.346, 2.509, -5.757], [-6.519, 6.273, -5.757], [-6.519, -3.764, -4.877], [-8.692, 0.0, -4.877], [-4.346, 0.0, -4.877], [-6.519, 3.764, -4.877], [0.0, 0.0, -4.877], [-2.173, 3.764, -4.877], [-4.346, 7.528, -4.877], [-6.519, -3.764, -2.212], [-8.692, 0.0, -2.212], [-4.346, 0.0, -2.212], [-6.519, 3.764, -2.212], [0.0, 0.0, -2.212], [-2.173, 3.764, -2.212], [-4.346, 7.528, -2.212], [-8.692, -5.018, -1.332], [-2.173, 6.273, -1.332], [-6.519, -1.255, -1.332], [-8.692, 2.509, -1.332], [-2.173, -1.255, -1.332], [-4.346, 2.509, -1.332], [-6.519, 6.273, -1.332], [-8.692, -5.018, 1.332], [-2.173, 6.273, 1.332], [-6.519, -1.255, 1.332], [-8.692, 2.509, 1.332], [-2.173, -1.255, 1.332], [-4.346, 2.509, 1.332], [-6.519, 6.273, 1.332], [-6.519, -3.764, 2.212], [-8.692, 0.0, 2.212], [-4.346, 0.0, 2.212], [-6.519, 3.764, 2.212], [0.0, 0.0, 2.212], [-2.173, 3.764, 2.212], [-4.346, 7.528, 2.212], [-6.519, -3.764, 4.877], [-8.692, 0.0, 4.877], [-4.346, 0.0, 4.877], [-6.519, 3.764, 4.877], [0.0, 0.0, 4.877], [-2.173, 3.764, 4.877], [-4.346, 7.528, 4.877], [-8.692, -5.018, 5.757], [-2.173, 6.273, 5.757], [-6.519, -1.255, 5.757], [-8.692, 2.509, 5.757], [-2.173, -1.255, 5.757], [-4.346, 2.509, 5.757], [-6.519, 6.273, 5.757], [-8.754, -5.044, 8.424], [-2.159, 6.224, 8.419], [-6.55, -1.289, 8.426], [-8.682, 2.519, 8.402], [-2.209, -1.231, 8.423], [-4.34, 2.561, 8.422], [-6.507, 6.261, 8.43], [-4.403, 0.044, 9.182], [-4.309, 7.537, 9.179], [-6.55, -3.829, 9.193], [-8.717, 0.009, 9.296], [-10.866, 3.745, 9.322], [-2.185, 3.745, 9.591], [-6.516, 3.765, 9.398], [-7.786, 4.27, 11.825], [-2.224, 10.081, 11.819], [-7.869, 0.671, 11.831], [-4.372, 3.787, 11.827], [-1.35, 1.995, 11.822], [-4.426, 7.389, 11.894], [-1.291, 5.484, 11.836], [-4.439, 0.118, 11.906], [-6.788, -3.776, 11.91], [-8.858, 2.501, 13.692], [-3.244, 5.425, 13.662], [-3.324, 2.152, 13.672], [-9.136, -3.819, 13.677], [-6.518, -5.604, 13.854], [-5.997, 7.182, 13.902], [-6.178, 0.773, 13.84], [-3.015, 8.586, 13.838], [-0.609, 0.45, 13.814], [-6.076, 3.91, 13.824], [-9.029, -0.62, 13.829], [-6.25, -2.299, 13.923], [-3.468, -1.111, 13.923], [-2.342, 3.768, 16.123], [-5.013, 5.502, 16.225], [-1.976, 10.125, 16.258], [-8.024, 0.902, 16.268], [-7.877, 4.034, 16.273], [-2.509, 0.58, 16.23], [-5.138, 2.335, 16.248], [-2.192, 6.893, 16.243], [-8.405, -5.467, 16.245], [-5.54, -4.043, 16.334], [-8.195, -2.33, 16.244], [-4.838, 8.653, 16.338], [-5.336, -0.839, 16.342], [-0.518, 3.668, 18.83], [-0.685, 0.477, 18.847], [-2.987, 8.563, 18.846], [-3.185, 5.385, 18.825], [-3.331, 2.22, 18.832], [-3.504, -0.961, 18.876], [-5.855, 7.113, 18.871], [-6.017, 3.965, 18.847], [-6.18, 0.789, 18.862], [-6.361, -2.418, 18.886], [-6.551, -5.601, 18.858], [-8.86, 2.507, 18.841], [-9.022, -0.695, 18.843], [-8.197, -2.347, 21.357], [-8.376, -5.494, 21.351], [-2.022, 10.151, 21.319], [-2.178, 6.928, 21.335], [-2.338, 3.768, 21.348], [-2.526, 0.592, 21.354], [-2.676, -2.62, 21.331], [-5.007, 5.488, 21.36], [-5.191, 2.332, 21.35], [-5.359, -0.888, 21.362], [-5.522, -4.052, 21.36], [-7.847, 4.073, 21.335], [-8.029, 0.851, 21.327]]}}], "notes_on_the_results": {"notes": ["in cells 1, 2 and 3 the two interfaces together are rich in the semiconductor's anions, as the search could choose among a face's endings and add atoms; a real contact with fewer to draw on could have another barrier", "at electron barriers under 0.16 eV the Fermi level is inside r²SCAN's own conduction band, whose electrons may hold the barrier up", "a negative interface energy may mean that the two crystals gain by reacting, or may come from where a free chemical potential was put in its range. The barrier is that of the arrangements found, and another search could give a different one", "the search could add or remove atoms at the chemical potentials given, as if from a reservoir, and the interface energy includes what that gained; had the two crystals been their only source, with pure elements left over, the same cells would give −0.14 J/m², or less if those elements reacted in turn", "the calculated gap is 0.2 to 0.4 eV narrower than the measured one"]}, "run_times": ["structure search with the learned potential PET-MAD, 3 runs (110 to 198 atoms): 557 to 941 s each on 16 vCPUs (AMD EPYC).", "r²SCAN relaxation in our DFT code (110 atoms): 253 s on 16 vCPUs (AMD EPYC).", "r²SCAN single point in our DFT code (110 atoms): 3,058 s on 16 vCPUs (AMD EPYC).", "r²SCAN relaxation in our DFT code, 2 runs (185 to 198 atoms): 1,250 to 1,563 s each on 60 vCPUs (Intel Xeon).", "r²SCAN single point in our DFT code, 2 runs (185 to 198 atoms): 651 to 1,293 s each on 60 vCPUs (AMD EPYC)."]}